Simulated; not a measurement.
{"formula": "BaSiN2", "space_group": "Cmce", "property": "band gap under pressure", "method": {"name": "r²SCAN, from cells of slightly less and more volume with the shape and atoms relaxed, at 0 K", "program": "dft", "known_error": "In our tests of r²SCAN on nine mostly stiff crystals without moments, the gap's dE/d ln V was on average 1.0 eV from the measured one and its dE/dP 7 meV per GPa, though a soft crystal's error per GPa can be many times that."}, "notes": ["The remaining notes are on the crystal's structure and ground state.", "The gap in r²SCAN is typically 20 to 30% too narrow, by our tests."], "structure": {"cell": {"a": 5.612, "b": 11.444, "c": 7.595}, "sites": [["Ba", "8f", 0, 0.1638, 0.0638], ["Si", "8f", 0, 0.0487, 0.6402], ["N", "8e", 0.25, 0.4044, 0.25], ["N", "8f", 0, 0.1012, 0.4201]], "relaxed_in": "r²SCAN", "starting_structure": "a measured one from the Crystallography Open Database"}, "values": {"gap_slope_with_pressure_meV_per_GPa": 16.3, "gap_slope_with_log_volume_eV": -1.62, "least_direct_gap_slope_with_log_volume_eV": -1.86, "hydrostatic_bulk_modulus_GPa": 99.2}, "ground_state": {"method": "r²SCAN", "program": "dft", "energy_above_hull_meV_per_atom": 0, "band_gap_eV": 3.42, "magnetic_order": "none"}, "notes_on_the_results": {"notes": ["With 2% less and more volume (steps of 0.02 in ln V), and the shape and atoms relaxed, the pressure changes by +2.11 and −1.86 GPa, which is a bulk modulus of 99.2 GPa. Each 1% of volume changes a by 0.20%, b by 0.54% and c by 0.25%.", "The r²SCAN gap changes by +34 meV when squeezed and by −31 meV when stretched, so dE/d ln V is −1.62 eV and dE/dP is 16.3 meV per GPa.", "The least direct gap changes by +39 meV when squeezed and by −35 meV when stretched, so its dE/d ln V is −1.86 eV and its dE/dP is 18.8 meV per GPa."]}, "run_times": {"this_property": ["r²SCAN relaxation in a fixed cell, 6 runs (16 atoms, 160 k-points): from 7 s (1 step) to 57 s (8 steps) on 16 vCPUs, summing to 3.0 min.", "r²SCAN single point with band energies, 3 runs (16 atoms, bands at 42 k-points): from 14 s (48 k-points) to 20 s (45 k-points) on 4 vCPUs (Intel Xeon), summing to 49 s.", "Together these used 51 vCPU-minutes."]}}